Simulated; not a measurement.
{"formula": "Li4ScIn3Si8O24", "space_group": "P2", "property": "Bader charges", "method": {"name": "r²SCAN, with Bader's analysis of the density", "program": "our DFT code", "known_error": "In our tests on over 100 crystals, our DFT code's and VASP's mean charges of an element differed by 0.01 e in the median, and by about 0.3 e at most, in perchlorates, where our DFT code's match a calculation with all the electrons."}, "notes": ["Sites are numbered by element in the order of the structure's list, and are given only where an element's atoms differ by 0.05 e or more.", "A Bader charge is not an oxidation state: in a salt it's usually smaller, and in an alloy it also counts how the atoms share the space.", "Our own script averages the atoms' charges, and gives any maximum of the density on a bond between two like atoms of a non-metal or metalloid to those atoms.", "The remaining notes are on the crystal's structure and ground state.", "The gap in r²SCAN is typically 20 to 30% too narrow, by our tests."], "structure": {"cell": {"a": 5.382, "b": 9.079, "c": 9.386, "beta": 102.01}, "sites": [["Li", "1a", 0, 0, 0], ["Li", "1b", 0, 0.016, 0.5], ["Li", "1c", 0.5, 0.518, 0], ["Li", "1d", 0.5, 0.5044, 0.5], ["Sc", "1a", 0, 0.6504, 0], ["In", "1b", 0, 0.3686, 0.5], ["In", "1c", 0.5, 0.8659, 0], ["In", "1d", 0.5, 0.1523, 0.5], ["Si", "2e", 0.2281, 0.3463, 0.1976], ["Si", "2e", 0.2267, 0.6753, 0.6985], ["Si", "2e", 0.2719, 0.8452, 0.301], ["Si", "2e", 0.2713, 0.175, 0.8022], ["O", "2e", 0.057, 0.2776, 0.8538], ["O", "2e", 0.061, 0.7409, 0.355], ["O", "2e", 0.2072, 0.8401, 0.1222], ["O", "2e", 0.209, 0.1769, 0.6228], ["O", "2e", 0.2325, 0.5056, 0.1242], ["O", "2e", 0.247, 0.5167, 0.6278], ["O", "2e", 0.254, 1.0043, 0.3714], ["O", "2e", 0.2563, 0.0162, 0.873], ["O", "2e", 0.2842, 0.6755, 0.8776], ["O", "2e", 0.2915, 0.3451, 0.3767], ["O", "2e", 0.4437, 0.2449, 0.1456], ["O", "2e", 0.4394, 0.7804, 0.6475]], "relaxed_in": "r²SCAN", "starting_structure": "a calculated one from the Materials Project"}, "values": {"mean_charges_e": {"Li": 0.91, "Sc": 2.16, "In": 2.04, "Si": 3.34, "O": -1.61}, "charges_of_unlike_sites_e": {"O1": -1.7, "O2": -1.7, "O3": -1.57, "O4": -1.54, "O5": -1.58, "O6": -1.58, "O7": -1.58, "O8": -1.58, "O9": -1.57, "O10": -1.54, "O11": -1.7, "O12": -1.7}, "mean_basin_volumes_Å3": {"Li": 3.4, "Sc": 8.3, "In": 11.3, "Si": 2.8, "O": 15.4}}, "ground_state": {"method": "r²SCAN", "program": "our DFT code", "energy_above_hull_meV_per_atom": 1, "magnetic_order": "none"}, "run_times": {"this_property": ["Our DFT code, r²SCAN single point with Bader charges (40 atoms, 84 k-points): 34 s on 16 vCPUs (Intel Xeon)."]}}